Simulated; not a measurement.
{"material": "amorphous Sb₄₃Ge₂₄Se₂₆Te₇", "nominal_atomic_percent": {"Ge": 24.0, "Sb": 43.0, "Se": 26.0, "Te": 7.0}, "how_its_cells_were_made": "A learned potential (a NEP) cooled 6 melts of about 100 atoms (starting temperature 1200 K) at 0.7 K/ps, under 0.3 GPa, and another, PET-MAD, annealed them. VASP, in r²SCAN+rVV10 without spin, then relaxed each glass's atoms and volume at 0 K. The melts were cooled under a load, which was chosen to bring six trial glasses near their measured densities. So fast a quench leaves more disorder than a real glass has, and the composition may really crystallise or unmix.", "cell": "Number 6 of 6. One cell's values scatter about the glass's.", "atoms_in_the_cell": {"Ge": 24, "Sb": 44, "Se": 26, "Te": 7}, "structure": {"method": "A learned potential's quench, last relaxed in r²SCAN+rVV10 by our DFT code.", "cubic_cell_side_angstrom": 14.521, "positions_angstrom": {"Ge": [[4.43, 4.62, 10.77], [11.0, 12.36, 13.4], [10.83, 4.91, 4.52], [2.59, 11.82, 8.69], [4.88, 12.13, 9.6], [2.16, 12.59, 12.74], [14.42, 12.94, 11.8], [6.14, 10.82, 6.07], [4.87, 14.0, 0.25], [14.51, 0.19, 10.1], [6.15, 1.9, 8.73], [2.91, 0.89, 3.05], [1.05, 8.29, 3.9], [7.78, 10.27, 4.28], [4.3, 9.13, 6.35], [6.41, 10.22, 10.26], [11.51, 10.11, 14.35], [14.28, 3.77, 9.67], [11.08, 6.61, 12.48], [7.84, 6.6, 3.69], [10.87, 12.11, 5.65], [8.29, 13.32, 8.2], [12.33, 7.65, 6.24], [5.91, 13.96, 8.18]], "Sb": [[9.8, 9.65, 5.96], [7.82, 5.04, 7.38], [7.07, 4.0, 3.1], [11.5, 2.16, 2.23], [0.55, 12.27, 1.64], [10.9, 1.5, 12.41], [9.22, 14.29, 10.51], [13.39, 10.8, 10.64], [1.04, 8.51, 8.07], [12.98, 1.59, 6.54], [1.92, 14.4, 8.29], [10.26, 4.89, 14.38], [6.36, 6.31, 11.59], [1.18, 2.54, 1.86], [4.46, 11.7, 1.72], [2.16, 7.0, 12.61], [4.08, 7.73, 8.67], [12.14, 0.08, 8.84], [2.88, 7.39, 0.85], [4.03, 5.4, 4.25], [8.15, 12.34, 2.6], [8.89, 3.65, 12.16], [4.49, 8.52, 11.71], [3.75, 8.29, 3.84], [12.92, 12.14, 7.42], [3.13, 5.01, 8.41], [7.67, 11.22, 12.51], [0.23, 13.87, 6.02], [9.43, 14.36, 14.35], [5.17, 13.3, 5.71], [8.02, 10.7, 8.02], [7.43, 0.0, 4.37], [6.72, 2.69, 13.81], [2.39, 10.61, 0.07], [7.11, 7.29, 9.06], [14.12, 10.57, 3.79], [11.62, 9.86, 2.52], [7.1, 14.11, 12.63], [10.44, 6.06, 9.89], [9.64, 14.38, 6.24], [3.68, 4.71, 1.45], [1.5, 3.93, 4.48], [13.83, 9.49, 13.2], [11.03, 12.6, 3.03]], "Se": [[7.0, 7.1, 5.87], [7.16, 8.63, 2.6], [9.19, 3.23, 4.69], [11.94, 3.82, 10.07], [0.48, 2.87, 7.59], [5.59, 3.59, 7.09], [13.07, 13.64, 13.67], [2.89, 1.79, 5.26], [2.5, 12.97, 3.32], [3.86, 13.5, 11.3], [11.56, 5.35, 6.7], [0.92, 5.89, 9.72], [13.4, 6.98, 12.8], [10.18, 6.9, 3.45], [0.52, 2.19, 11.32], [12.21, 3.09, 14.34], [8.33, 2.37, 1.33], [5.03, 2.3, 10.82], [2.24, 10.52, 6.59], [5.12, 0.99, 2.2], [1.66, 10.32, 10.36], [0.38, 6.94, 5.82], [12.67, 4.27, 3.16], [0.53, 6.97, 1.94], [2.95, 4.53, 12.66], [10.72, 11.82, 11.09]], "Te": [[8.69, 2.29, 8.92], [5.83, 9.81, 14.13], [12.11, 8.11, 8.94], [9.61, 8.55, 13.44], [6.25, 5.34, 0.49], [13.78, 0.66, 2.78], [2.37, 0.27, 14.14]]}}, "density": {"method": "The volume that VASP's r²SCAN+rVV10 gave after the learned potential's quench.", "known_error": "It was about 4% under the measured density in 32 chalcogenide glasses and films.", "g_per_cm3": 5.45}, "thermal_conductivity": {"method": "Calculated by the harmonic theory of Allen and Feldman, in r²SCAN+rVV10 without spin, by our plane-wave PAW DFT code. That relaxed the cell's atoms again at its volume, to 0.003 eV/Å, and found its force constants by perturbation theory, at 300 eV and Γ. They were interpolated to 4×4×4 wavevectors. The long-ranged forces of the Born charges are left out in this cell, where the filled and empty levels at that k-point, which may be a defect's, lie within 0.5 eV, and the levels there are smeared by 0.05 eV. A mode's diffusivity sums its couplings to the others by the heat flux, and we gave that sum's delta function a Gaussian's standard deviation of 0.35 meV, which is four spacings of the lower half of the modes. The modes have Bose–Einstein statistics, and the structure is frozen at every temperature. Anharmonicity, the long free paths of sound waves, any electrons' heat and a film's interfaces are left out.", "known_error": "It usually reads low, and it failed its check on changes. For about 35 chalcogenide glasses and films at room temperature, it gave a median of about 0.75 of the measured value, and 0.6 to 1.15 for eight in ten. Most bulk selenides read about 0.7, as did Ge₂Sb₂Te₅, the best-measured film, while one laboratory's films and two Te-rich glasses mostly read high. It followed the changes among bulk Ge–Ga–Se glasses, but among like tellurides it did worse than assuming none. Other temperatures are unchecked, and many such glasses soften or crystallise below 600 K.", "at_300_k_w_per_m_k": 0.156, "along_x_y_and_z_at_300_k_w_per_m_k": [0.143, 0.174, 0.152], "by_temperature_w_per_m_k": {"100 K": 0.145, "150 K": 0.152, "200 K": 0.154, "250 K": 0.155, "300 K": 0.156, "400 K": 0.157, "500 K": 0.157, "600 K": 0.157}}, "run_times": ["r²SCAN+rVV10 relaxation, perturbation theory and Allen–Feldman sums in our DFT code (101 atoms): 1,128 s on 16 vCPUs (AMD EPYC)."]}